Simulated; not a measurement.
{"formula": "C24H32CdN4O14S2", "space_group": "P-1", "property": "spin–orbit splittings at the band edges", "method": {"name": "r²SCAN with spin–orbit coupling", "program": "dft", "known_error": "In our tests on 11 semiconductors with no atom heavier than tellurium, r²SCAN's split-off energies were typically 5% under the measured ones (in Carrier and Wei, arXiv:cond-mat/0403409), while its gaps are usually too narrow, and its spin splittings have had only one test against measurement (Sakano et al., arXiv:1205.3005)."}, "notes": ["The bands, and so the gap, were made self-consistent with spin–orbit coupling, with no atom moved.", "The crystal has an inversion, which with time reversal keeps every level twofold, so no band's spins are split.", "Coordinates of k are in the reciprocal axes of the conventional cell.", "The remaining notes are on the crystal's structure and ground state.", "The gap in r²SCAN+rVV10 is typically 20 to 30% too narrow, by our tests."], "structure": {"cell": {"a": 6.66, "b": 10.318, "c": 11.445, "alpha": 76.49, "beta": 74.61, "gamma": 81.12}, "sites": [["N", "2i", 0.1787, 0.7934, 0.0482], ["N", "2i", 0.4177, 0.3203, 0.2454], ["H", "2i", 0.0654, 0.1031, 0.625], ["H", "2i", 0.0921, 0.3002, 0.8783], ["H", "2i", 0.0677, 0.79, 0.6599], ["H", "2i", 0.085, 0.1379, 0.18], ["H", "2i", 0.0818, 0.483, 0.2043], ["H", "2i", 0.1132, 0.6821, 0.774], ["H", "2i", 0.1313, 0.7053, 0.4757], ["H", "2i", 0.2174, -0.0033, 0.1894], ["H", "2i", 0.2504, 0.9021, 0.4507], ["H", "2i", 0.2862, 0.5558, 0.5587], ["H", "2i", 0.2634, 0.3157, 0.2514], ["H", "2i", 0.2978, 0.9317, 0.5689], ["H", "2i", 0.333, 0.3433, 0.9445], ["H", "2i", 0.466, 0.8703, -0.0184], ["H", "2i", 0.4825, 0.3625, 0.6596], ["H", "2i", 0.5019, 0.2322, 0.2705], ["Cd", "1a", 0, 0, 0], ["C", "2i", -0.003, 0.6878, 0.4476], ["C", "2i", 0.0606, 0.4421, 0.5309], ["C", "2i", 0.0761, 0.6862, 0.1087], ["C", "2i", 0.1137, 0.2023, 0.6102], ["C", "2i", 0.1755, 0.5646, 0.1553], ["C", "2i", 0.2358, 0.4577, 0.5709], ["C", "2i", 0.2872, 0.2207, 0.6482], ["C", "2i", 0.3483, 0.3487, 0.6287], ["C", "2i", 0.3871, 0.7819, 0.0304], ["C", "2i", 0.3921, 0.5527, 0.1378], ["C", "2i", 0.4985, 0.6636, 0.0728], ["C", "2i", 0.4814, 0.5725, 0.8144], ["O", "2i", -0.0013, 0.739, 0.7413], ["O", "2i", 0.145, 0.0639, 0.1353], ["O", "2i", 0.2002, 0.8938, 0.5397], ["O", "2i", 0.3083, 0.0776, 0.8639], ["O", "2i", 0.2899, 0.5701, 0.8316], ["O", "2i", 0.4008, 0.9643, 0.6893], ["O", "2i", 0.3667, 0.8857, 0.29], ["S", "2i", 0.4164, 0.0835, 0.7333]], "relaxed_in": "r²SCAN+rVV10", "starting_structure": "a measured one from the Crystallography Open Database"}, "values": {"r²SCAN_gap_without_the_coupling_eV": 3.12, "r²SCAN_gap_with_the_coupling_eV": 3.12, "valence_top_at": "near k = (0.08, 0, −0.42)", "conduction_bottom_at": "zone-boundary point k = (0, 0.5, 0.5)", "valence_spin_splitting_meV": 0, "valence_spin_splitting_coefficient_α_eV_Å": 0, "conduction_spin_splitting_meV": 0, "conduction_spin_splitting_coefficient_α_eV_Å": 0}, "ground_state": {"method": "r²SCAN+rVV10", "program": "dft", "energy_above_hull_meV_per_atom": 166, "magnetic_order": "none"}, "notes_on_the_results": {"notes": ["Without the coupling, neither edge is a threefold level that lies clear of the other bands, so no split-off energy is given.", "The remaining notes are on the crystal's structure and ground state.", "Its volume ends 8% smaller than in the measured structure from which it began. The calculation leaves out thermal and zero-point expansion."]}, "run_times": {"this_property": ["r²SCAN single point, 2 runs (77 atoms): 12 s (18 k-points) and 28 s (60 k-points) on 16 vCPUs (AMD EPYC).", "r²SCAN single point with band energies, 2 runs (77 atoms, 18 k-points): 23 s (bands at 22 k-points) and 36 s (bands at 62 k-points) on 16 vCPUs (AMD EPYC).", "r²SCAN+SOC single point with band energies (77 atoms, 18 k-points, with a search for the band edges over many further k-points): 41 s on 16 vCPUs (AMD EPYC).", "Together these used 37 vCPU-minutes."]}}